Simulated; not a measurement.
{"formula": "RbHSO4", "space_group": "P2_1/c", "property": "large polarons", "method": {"name": "r²SCAN, by Fröhlich's model and Feynman's solution of it, from the band masses, the Born charges and the vibrations at Γ", "program": "dft", "known_error": "In our tests on six simple semiconductors and halides, the electrons' coupling lay within 20% of the value that follows from measurements in five (listed by Devreese, arXiv:cond-mat/0004497) and was half of it in CuCl (whose measured phonon we took from memory), and holes, edges of d or f bands and compounds of Pb, Bi or Po weren't tested."}, "notes": ["Masses are in electron masses, at the polar phonons' energy from each band edge, and α is the Fröhlich coupling. The model leaves out short-range forces, which can trap a carrier whatever its α.", "Here k is in the reciprocal vectors of the cell that is given.", "The remaining notes are on the crystal's structure and ground state.", "The gap in r²SCAN is typically 20 to 30% too narrow, by our tests."], "values": {"electron_frohlich_coupling": 4.32, "electron_polaron_binding_meV": 163, "electron_polaron_mass_m_e": 1.5, "hole_frohlich_coupling": null, "hole_polaron_binding_meV": null, "hole_polaron_mass_m_e": null, "mean_longitudinal_polar_phonon_meV": 36}, "structure": {"cell": {"a": 7.435, "b": 7.801, "c": 7.492, "beta": 108.77}, "sites": [["Rb", "4e", 0.201, 0.1256, 0.1968], ["H", "4e", 0.3836, 0.6971, 0.932], ["S", "4e", 0.2505, 0.6242, 0.2077], ["O", "4e", 0.097, 0.7532, 0.6334], ["O", "4e", 0.2028, 0.0126, 0.816], ["O", "4e", 0.3302, 0.559, 0.0649], ["O", "4e", 0.4245, 0.7278, 0.3428]], "relaxed_in": "r²SCAN", "starting_structure": "a calculated one from the Materials Cloud three-dimensional crystals database, as copied in the data set Massive Atomic Diversity"}, "ground_state": {"method": "r²SCAN", "program": "dft", "energy_above_hull_meV_per_atom": 0, "magnetic_order": "none"}, "notes_on_the_results": {"notes": ["ε∞ is 2.21 and ε₀ is 5.48, and 1/ε∞ − 1/ε₀, as a mean over directions, is 0.270. The longitudinal polar modes that screen most lie between 15 and 159 meV. One mean stands for them only roughly.", "Electrons, at Γ: the conductivity mass is 0.52, and α uses ⟨√m⟩² = 0.52. Summed over the polar modes, α is 4.32, and with a mean phonon of 36 meV the length √(ħ/2mω) is 14.4 Å. The polaron is bound by 163 meV, and its mass is 1.5.", "Holes, at a point near k = (0.06, 0.03, −0.19): the conductivity mass is 4.7, and α uses ⟨√m⟩² = 27, over 2 bands. Summed over the polar modes, α is 31.35, and with a mean phonon of 35 meV the length √(ħ/2mω) is 2.0 Å. The polaron is bound by 3790 meV, and its mass is 18000. With the band's anisotropy, the coupling is taken to add to the polaron's mass as α = 21.39 would in a round band. The bands' mixing, which is left out, would make the polaron heavier. By direction and band, the masses run from about 12 to 230 or more, so one mass stands for them only roughly. The polaron's binding and mass are unsure, since so strongly coupled a carrier may well trap itself and hop, which a large polaron's model doesn't describe. None of these numbers for the holes counts as a value, since in some directions their band turns back short of the energy at which its mass is fitted, which can make the conductivity mass several times too light, and since in r²SCAN another valley at a point near k = (0.5, 0.45, 0), or a flat stretch of the band, lies within 0.05 eV of their edge, and the model leaves that out."]}, "run_times": {"this_property": ["r²SCAN DFPT Γ-point phonons, permittivity and Born charges with their ground state (28 atoms, 3×3×3 k-mesh, further k-points of its own for the field's response): 53 s on 16 vCPUs (Intel Xeon).", "r²SCAN single point with band energies, 4 runs (28 atoms, 3×3×3 k-mesh): from 4 s (bands at 27 k-points) to 22 s (bands at 393 k-points) on 16 vCPUs (AMD EPYC), summing to 44 s.", "r²SCAN single point with band energies (28 atoms, 3×3×3 k-mesh, bands at 1 k-point): 12 s on 4 vCPUs (Intel Xeon).", "Together these used 27 vCPU-minutes."]}}